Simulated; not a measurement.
{"formula": "CsRbCdH4", "space_group": "Cmcm", "property": "effective masses", "method": {"name": "r²SCAN without spin–orbit coupling or phonons, as the bare bands' conductivity masses, averaged over each edge's carriers at 300 K", "program": "The DFT code and BoltzTraP2 26.3.1", "known_error": "In our tests against HSE06 with spin–orbit coupling, r²SCAN's mean masses were 8% off for the electrons of 12 semiconductors and 13% off for the holes of nine, which were mostly too light."}, "notes": ["A carrier's mass is the harmonic mean over directions.", "The distance to the next band is the least at one k-point, among the states within 0.1 eV of the edge.", "Coordinates of k are in the reciprocal axes of the conventional cell.", "The remaining notes are on the crystal's structure and ground state.", "The gap in r²SCAN is typically 20 to 30% too narrow, by our tests."], "structure": {"cell": {"a": 6.37, "b": 11.051, "c": 9.43}, "sites": [["Cs", "4a", 0, 0, 0], ["Rb", "4c", 0, 0.3033, 0.25], ["Cd", "4c", 0, 0.6398, 0.25], ["H", "8f", 0, 0.2692, 0.5886], ["H", "8g", 0.2299, 0.5411, 0.25]], "relaxed_in": "r²SCAN", "starting_structure": "a calculated one from the Alexandria database"}, "values": {"electron_mass_mₑ": 0.59, "electron_masses_by_direction_mₑ": {"along c": 0.5, "along a": 0.62, "along b": 0.71}, "electron_density_of_states_mass_mₑ": 0.58, "effective_density_of_conduction_states_at_300_K_per_cm3": 1.1e+19, "conduction_bottom_at": "zone-boundary point k = (0, 1, 0)", "distance_to_the_next_conduction_band_eV": 0.43, "hole_mass_mₑ": 1.5, "hole_masses_by_direction_mₑ": {"along c": 1.0, "along a": 1.9, "along b": 2.2}, "hole_density_of_states_mass_mₑ": 1.4, "effective_density_of_valence_states_at_300_K_per_cm3": 4.3e+19, "valence_top_at": "Γ", "distance_to_the_next_valence_band_eV": 0.08}, "ground_state": {"method": "r²SCAN", "program": "dft", "energy_above_hull_meV_per_atom": 41, "magnetic_order": "none"}, "run_times": {"this_property": ["r²SCAN single point with band energies (14 atoms, 32 k-points, bands at 40 k-points): 21 s on 4 vCPUs (Intel Xeon).", "r²SCAN single point with band energies, 4 runs (14 atoms, 32 k-points): from 7 s (bands at 320 k-points) to 21 s (bands at 223 k-points) on 16 vCPUs, summing to 50 s.", "BoltzTraP2, band interpolation and Boltzmann transport (14 atoms, 6 bands, 481 irreducible k-points): 4 s on 4 vCPUs (AMD EPYC).", "Together these used 15 vCPU-minutes."]}}